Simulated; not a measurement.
{"formula": "C8H8O2", "space_group": "P2_1/c", "property": "point defect", "of": {"defect": "N on O's site", "site": ["O", "4e", 0.24, 0.7164, 0.4665]}, "method": {"name": "HSE06 supercell at one k-point, with the atoms held where r²SCAN+rVV10 left them after a search in PBEsol, and corrected for its size", "program": "VASP 6.6.1, with our DFT code for the band gap and the permittivities, and pydefect 0.10.1 for the correction"}, "notes": ["Charges from +1 to −1 were calculated, in a supercell of 144 atoms whose images lie 11.1 Å apart. There, at one mean-value k-point, away from Γ, VASP relaxed eleven defect structures with PBEsol, and then, with r²SCAN+rVV10, the best at each charge that the defect held. A relaxation stops, often at its first step in the second functional, once it is predicted to gain under 4 meV more in the first or 8 meV in the second, and that gain is counted. One that runs out of steps may have up to 50 meV left. The size correction (after Kumagai and Oba) uses a static permittivity of 2.7 to 4.7 by axis. Of two sites it is on the one that is lowest at a charge of −1, by 0.13 eV in PBEsol. Its other charges were started only there, and on another site its levels may differ.", "Only the nearest neighbours are listed, so longer bonds may be left out.", "The remaining notes are on the crystal's structure and ground state.", "In a crystal of molecules, the gap in r²SCAN+rVV10 was typically 35 to 45% narrower than by G₀W₀ in our tests."], "caution": "Some of these results are doubtful; see the notes after them.", "structure": {"cell": {"a": 7.35, "b": 8.375, "c": 10.634, "beta": 93.59}, "sites": [["C", "4e", 0.1128, 0.1724, 0.3382], ["C", "4e", 0.1567, 0.0202, 0.3786], ["C", "4e", 0.1624, 0.1965, 0.9147], ["C", "4e", 0.2496, 0.5066, 0.996], ["C", "4e", 0.2574, 0.2208, 0.0315], ["C", "4e", 0.2855, 0.6715, 0.0369], ["C", "4e", 0.2988, 0.1256, 0.5715], ["C", "4e", 0.3763, 0.7026, 0.1647], ["H", "4e", 0.0399, 0.1925, 0.2479], ["H", "4e", 0.1162, 0.581, 0.8201], ["H", "4e", 0.1652, 0.5343, 0.4275], ["H", "4e", 0.2953, 0.1187, 0.0902], ["H", "4e", 0.2977, 0.6513, 0.2387], ["H", "4e", 0.3692, 0.1085, 0.6631], ["H", "4e", 0.3891, 0.6691, 0.6791], ["H", "4e", 0.5117, 0.6478, 0.1725], ["O", "4e", 0.1147, 0.0512, 0.872], ["O", "4e", 0.24, 0.7164, 0.4665]], "relaxed_in": "r²SCAN+rVV10", "starting_structure": "a measured one from the Crystallography Open Database"}, "values": {"host_band_gap_eV": 3.69, "stable_charges": [0, -1], "transition_levels": [{"charges": "0/-1", "above_valence_band_eV": 2.06, "below_conduction_band_eV": 1.63}]}, "ground_state": {"method": "r²SCAN+rVV10", "program": "our DFT code", "energy_above_hull_meV_per_atom": 169, "magnetic_order": "none"}, "notes_on_the_results": {"notes": ["VASP then ran HSE06 on two of the defect's structures and on the perfect cell, with the atoms held. Those are the states that were stable in r²SCAN or might become so, and the hybrid hasn't tested any other charge. The valence-band top is the perfect cell's highest level, moved by r²SCAN's step from its k-point to the true top, and the gap of 3.7 eV is HSE06's by our DFT code.", "As the Fermi level rises through the gap, the defect's charge goes from 0 to −1. (0/−1) lies 2.06 eV above the valence-band top and 1.63 eV below the conduction-band bottom. No positive state was found to be stable in the gap.", "Counting from the valence-band top, the study from r²SCAN+rVV10's energies, in the same gap, has (0/−1) at 2.06 eV.", "At a charge of −1, it has 1 H at 1.03 Å and 1 C at 1.28 Å, where O had 1 C at 1.23 Å, and lies 0.5 Å off the site, and one H atom has moved 0.8 Å towards the defect's site. At a charge of 0, with one unpaired electron and 74% of the atoms' spin on one N, it has 1 C at 1.26 Å, where O had 1 C at 1.23 Å, and lies 0.3 Å off the site.", "HSE06 often makes so wide a gap too narrow, by a few tenths of an eV or, in the widest, by over 2 eV, so levels may lie further from one edge or both than is given, and one just inside the true gap may be missed.", "The remaining notes are on the crystal's structure and ground state.", "Its volume ends 5% smaller than in the measured structure from which it began. The calculation leaves out thermal and zero-point expansion."], "on_the_method": {"known_error": "Only two deep acceptors' levels were checked, which were 0.06 and 0.13 eV deeper than measured."}}, "run_times": {"this_property": ["Our DFT code, r²SCAN single point, 2 runs (72 atoms): 7 s (18 k-points) and 13 s (60 k-points) on 16 vCPUs (AMD EPYC).", "Our DFT code, r²SCAN single point with band energies, 3 runs (72 atoms): from 7 s (36 k-points, bands at 4 k-points) to 21 s (18 k-points, bands at 68 k-points) on 16 vCPUs (AMD EPYC), summing to 36 s.", "Our DFT code, HSE06 single point (72 atoms, 18 k-points): 1.9 min on 32 vCPUs (AMD EPYC).", "Our DFT code, r²SCAN DFPT Γ-point phonons, permittivity and Born charges with their ground state (72 atoms, 24 k-points, further k-points of its own for the field's response): 3.5 min on 16 vCPUs (AMD EPYC).", "pydefect, finite-size charge corrections, 11 runs: 2 to 3 s each on 4 vCPUs (AMD EPYC), summing to 30 s.", "Its runs, timed or not, include those on the perfect crystal, and the semilocal search for the defect's structures."]}}